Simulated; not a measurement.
{"formula": "CsTlRuBr6", "space_group": "P312", "property": "refractive index and optical absorption", "method": {"name": "r²SCAN+rVV10 by independent particles, moved to HSE06's gap, without excitons, local fields, phonons or spin–orbit coupling", "program": "dft", "known_error": "In our tests on 54 crystals with direct gaps over 1.2 eV, it missed the refractive index measured below the gap by 3% on average, while Abbe numbers were about a quarter too high, and absorption near the edge was often only half the measured."}, "notes": ["If p, d or f levels of Tl form a band edge, spin–orbit coupling mixes them, which can brighten a weak or forbidden transition, though not one that parity forbids.", "The onsets share the error of HSE06's gap. In our tests on 13 compounds of Ru, Rh or Os without moments, to which it gave under 2.3 eV, HSE06's gap was always wider than the measured one, by 0.35 eV on average.", "In our tests on five halides of Tl or Pb, HSE06's gap with the coupling was 0.4 to 1.0 eV narrower than the measured one."], "caution": "Some of these results are doubtful; see the notes after them.", "structure": {"cell": {"a": 6.994, "c": 7.916}, "sites": [["Cs", "1a", 0, 0, 0], ["Tl", "1d", "1/3", "2/3", 0.5], ["Ru", "1f", "2/3", "1/3", 0.5], ["Br", "6l", 0.3776, 0.0392, 0.6829]], "relaxed_in": "r²SCAN+rVV10", "starting_structure": "a calculated one from the Alexandria database"}, "values": {"refractive_index_at_long_wavelengths": 2.47, "electronic_permittivity": 6.25, "refractive_index_at_589_nm": 0.93, "refractive_index_at_589_nm_by_polarisation": {"across c": 0.37, "along c": 2.03}, "birefringence_at_long_wavelengths": 0.777, "birefringence_at_589_nm": 1.661, "abbe_number": null, "onset_of_direct_absorption_at_1_per_μm_eV": 1.42, "onset_above_band_gap_eV": 0.11, "onset_of_direct_absorption_at_10_per_μm_eV": 1.42, "direct_absorption_at_589_nm_per_μm": 6.0, "efficiency_of_an_ideal_solar_cell_0.5_μm_thick_by_direct_absorption_percent": 18.2}, "ground_state": {"method": "r²SCAN+rVV10", "program": "dft", "energy_above_hull_meV_per_atom": 103, "magnetic_order": "none"}, "notes_on_the_results": {"notes": ["Every transition is moved up by 0.57 eV, which makes the least direct gap 1.42 eV, as in HSE06. The band gap in HSE06 is 1.30 eV, and without phonons nothing is absorbed between the two.", "The transition across r²SCAN+rVV10's least direct gap, at M, is weak: its Kane energy 2|p|²/m is 0.22 eV, as a mean over polarisations (0.34 across c and 0.00 along c). No transition at that point up to 3.0 eV higher has a mean Kane energy of 1 eV. But absorption is strong just above that gap, so the transition across the least direct gap doesn't describe the edge.", "The polarisations' onsets lie close together: their spread, from where one reaches 1 per μm to where all do, is 0.02 eV.", "Up to 8 eV, the mean ε₂, smoothed by 0.1 eV, has 5 peaks, of which the lowest in energy and the most prominent are 19 at 1.5 eV, 3.4 at 4.0 eV, 3.6 at 5.1 eV and 5.2 at 6.2 eV.", "Light of 589 nm lies above the direct gap, so the index there is the real part of a complex one, which we haven't tested and which can change fast with the wavelength. The mean index rises by 1.1044 from 656 to 486 nm, for an Abbe number of -0.1, which doesn't count, since the crystal absorbs at or near those wavelengths.", "The mean indices, the absorption, its onsets and the efficiency are from n and k averaged over the three principal polarisations, whose permittivities are the eigenvalues of the complex tensor. The electronic permittivity is the mean of those eigenvalues in the static limit, and so needn't be the mean index squared. At 589 nm the three polarisations have indices of 0.37, 0.37 and 2.03, and coefficients 4πk/λ of 8.9, 8.9 and 0.06 per μm. Where the polarisations differ much, a real film or powder can be far from their mean, depending on its grains' size and orientation. Strong transitions at lower photon energies push at least one polarisation's ε₁ near or below zero there. Local fields and those transitions' lifetimes would move and weaken that resonance, so the values at this wavelength are only rough.", "Sunlight (AM1.5G) offers 35.7 mA/cm² above the band gap of 1.30 eV, of which a film 500 nm thick on a mirror, with no reflection at its front, absorbs 20.0 by direct transitions. With only the radiative loss of a perfect absorber with that gap, a film's efficiency would be 18.2%.", "At photon energies where a polarisation has a negative ε₁ and an ε₂ under 0.05, it reflects light and hardly absorbs it, so its k counts as zero in the absorption, the onsets and the efficiency. That holds for a uniform film, and for these smeared lines, which have no far tails. Lines with tails could absorb much of that light, and so could a film of very fine grains, unless all three ε₁ are negative. Counting that k would raise the efficiency from 18.2 to 22.8%. Part of the solar current comes from photon energies at which a polarisation has a negative ε₁, and a flat face would reflect over 90% of its light. Leaving those k out would lower the efficiency from 18.2 to 16.3%.", "Spin–orbit coupling, which is left out, narrows the least direct gap by 0.14 eV, and may move the onsets by as much.", "The remaining notes are on the crystal's structure and ground state.", "At its size, the gap in r²SCAN+rVV10 is typically 20 to 40% too narrow, by our tests, and can be under half the real one."]}, "run_times": {"this_property": ["HSE06 single point with band energies (9 atoms, 4×4×4 k-mesh, bands at 4 k-points): 27 s on 16 vCPUs (AMD EPYC).", "r²SCAN+rVV10 single point with independent-particle optics (9 atoms, 5×5×5 k-mesh, 102 bands, k·p interpolation between the k-points): 81 s on 4 vCPUs (Intel Xeon).", "r²SCAN+rVV10 single point with independent-particle optics (9 atoms, 5×5×5 k-mesh, 1 k-point for the optics, 21 empty bands): 84 s on 4 vCPUs (Intel Xeon).", "Together these used 18 vCPU-minutes."]}}